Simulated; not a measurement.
{"formula": "AuAl", "space_group": "Pnma", "property": "optical response and colour of a metal", "method": {"name": "r²SCAN", "program": "dft", "known_error": "In our tests on 21 metals, its reflectance near 633 nm missed the measured one by 4 percentage points in the median, but by 19 to 28 in copper, TiN and AuAl₂, and in an earlier test by 38 in VN."}, "notes": ["The spectrum is that of independent particles, without local fields or spin–orbit coupling. The free electrons' damping isn't calculated, but taken as 0.1 eV. The transitions between bands are smeared by 0.1 eV, and their lifetimes, which would smooth peaks and dips, are left out.", "A reflectance is a flat surface's at normal incidence, and the colour is that of its mirror reflection in daylight. They and ε are means over polarisations. The film is free-standing and has that mean ε, and the sunlight is AM1.5G. The sphere is far smaller than the wavelength, and a value for a range is a mean over photon energy. The dip is the lowest clear local minimum from 390 to 750 nm, and its place is only rough.", "r²SCAN puts the filled d bands of Au too high, so any transitions from them begin too low, in a true metal by some tenths of an eV.", "The lowest plasmon is taken as the first energy at which ε₁ rises through zero with an ε₂ under 2, or under 5 if that zero is sharp. The strongest peak of energy loss can lie far higher. Over 8 eV ε₁ often grazes zero, so the plasmon can be many eV wide, and another zero could have counted. Its energy hasn't been tested against measurement."], "structure": {"cell": {"a": 6.195, "b": 3.568, "c": 6.247}, "sites": [["Au", "4c", 0.0076, 0.25, 0.1875], ["Al", "4c", 0.1767, 0.25, 0.5737]], "relaxed_in": "r²SCAN", "starting_structure": "a calculated one from the Alexandria database"}, "values": {"unscreened_plasma_energy_of_free_electrons_eV": 6.74, "least_unscreened_plasma_energy_over_polarisations_eV": 5.24, "polarisation_of_plasmon_and_onset": "along a", "lowest_plasmon_eV": 17.08, "interband_onset_eV": null, "reflectance_percent": {"450 nm": 64, "550 nm": 62, "633 nm": 66, "650 nm": 67}, "permittivity_at_633_nm": {"ε1": -9.6, "ε2": 24}, "dip_in_reflectance": {"wavelength_nm": 510, "reflectance_percent": 61}, "interband_ε2": {"0.5 eV": 25, "0.75 eV": 17, "1 eV": 18, "1.25 eV": 24, "1.5 eV": 29, "2 eV": 23, "3 eV": 16, "5 eV": 4.8}, "plasmonic_quality_−ε1/ε2_at_633_nm": 0.39, "colour_CIELAB": {"L*": 83, "a*": 3, "b*": -1, "C*": 3}, "sunlight_absorbed_by_an_opaque_piece_percent": 33, "daylight_through_a_10_nm_film_percent": 20, "width_of_hyperbolic_range_eV": 0.0, "absorption_of_a_small_sphere_in_water_um2_per_um3": {"400 to 700 nm": 11, "700 to 1350 nm": 4.2}, "mean_interband_ε2_from_800_to_2500_nm": 21}, "ground_state": {"method": "r²SCAN", "program": "dft", "energy_above_hull_meV_per_atom": 5, "magnetic_order": "none"}, "notes_on_the_results": {"notes": ["The free electrons' plasma energy is 6.74 eV (8.2 along a, 6.4 along b and 5.2 along c). The plasmon is given for light polarised along a, where the crystal conducts best. That polarisation's ε₁ first rises through zero at 11.07 eV, but with an ε₂ of 2.1 that is too damped to count as a plasmon. With such a loss a zero counts only if its width is under a fifth of its energy, and this one's width is more than that energy. The lowest zero that is sharp, or has little loss, is the plasmon at 17.08 eV.", "Up to 8 eV, the mean ε₂ of the transitions between bands has a local peak of 31 at 1.7 eV. For light polarised along a, the ε₂ of the transitions between bands is already over 1 at 0.3 eV, the lowest energy that is looked at, so no onset is given. A clear window, in which it stays under 1 just above the plasmon, is looked for only where the plasmon lies under 5 eV.", "At 633 nm, by axis, ε is −23 + 20i along a, −5.8 + 28i along b and −0.09 + 25i along c. Depending on the polarisation, it reflects 78% along a, 63% along b and 58% along c, a contrast of 21 points by the unrounded values.", "The absorption of a small sphere of it in water has no strong, clear peak between 0.5 and 5 eV, but rises to 114 μm² per μm³ by 5 eV. The sphere's plasmon needs ε₁ near −3.5 and a small ε₂.", "From 0.95 eV to 1.94 eV, ε₁ is negative for one polarisation and positive for another, and that is the widest of several such stretches. But to count as hyperbolic it has to be larger in size than ε₂ in both, and no such range is 0.05 eV wide. Within that stretch it comes nearest at 1.20 eV, where ε is −30 + 32i along a, −2.3 + 17i along b and 15 + 23i along c."]}, "run_times": {"this_property": ["r²SCAN single point with independent-particle optics (8 atoms, 400 k-points, 200-point k-mesh for the optics, 88 bands, k·p interpolation between the k-points): 58 s on 4 vCPUs (AMD EPYC)."]}}